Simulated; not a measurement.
{"formula": "HfPt9Zn2", "space_group": "P4/mmm", "property": "electric field gradients and quadrupole couplings", "method": {"name": "r²SCAN", "program": "dft", "known_error": "These runs use's own PAW data, which differ from the ground state's."}, "notes": ["The gradients are for atoms at rest. Vzz is the tensor's principal value of largest size. A coupling is the size of eQVzz/h, for the isotope's tabulated quadrupole moment Q (Stone, IAEA, INDC(NDS)-0833, 2021). A site's number counts its element's sites in the structure's order.", "Spin–orbit coupling is left out, which can move the gradients at and beside Hf and Pt. In our tests it moved some heavy elements' by next to nothing, and Bi's in Bi₂Se₃ by over half."], "caution": "Some of these results are doubtful; see the notes after them.", "structure": {"cell": {"a": 3.945, "c": 11.724}, "sites": [["Hf", "1a", 0, 0, 0], ["Pt", "1c", 0.5, 0.5, 0], ["Pt", "2e", 0, 0.5, 0.5], ["Pt", "2h", 0.5, 0.5, 0.3357], ["Pt", "4i", 0, 0.5, 0.1711], ["Zn", "2g", 0, 0, 0.3405]], "relaxed_in": "r²SCAN", "starting_structure": "a calculated one from the Alexandria database"}, "values": {"sites": {"Hf": {"Vzz_1e21_V_per_m2": -2.21, "asymmetry": 0.0, "isotope": "177Hf", "quadrupole_coupling_size_MHz": 180, "highest_NQR_line_MHz": 38.5}, "Pt1": {"Vzz_1e21_V_per_m2": -13.4, "asymmetry": 0.0, "Vzz_axis": "along c"}, "Pt2": {"Vzz_1e21_V_per_m2": -5.66, "asymmetry": 0.6, "Vzz_axis": "at right angles to c"}, "Pt3": {"Vzz_1e21_V_per_m2": -4.36, "asymmetry": 0.0, "Vzz_axis": "along c"}, "Pt4": {"Vzz_1e21_V_per_m2": -7.41, "asymmetry": 0.0, "Vzz_axis": "at right angles to c"}, "Zn": {"Vzz_1e21_V_per_m2": 0.29, "asymmetry": 0.0, "isotope": "67Zn", "quadrupole_coupling_size_MHz": 0.85, "highest_NQR_line_MHz": 0.255}}}, "ground_state": {"method": "r²SCAN", "program": "dft", "energy_above_hull_meV_per_atom": 7, "magnetic_order": "none"}, "notes_on_the_results": {"notes": ["By Löwdin's projections in the DFT code, Pt1's d orbitals hold 8.96 electrons, and dxy + dx²−y² − (dxz + dyz)/2 − dz² is 0.00, with z along the axis of Vzz; Pt2's d orbitals hold 9.06 electrons, and dxy + dx²−y² − (dxz + dyz)/2 − dz² is +0.13, with z along the axis of Vzz; Pt4's d orbitals hold 8.99 electrons, and dxy + dx²−y² − (dxz + dyz)/2 − dz² is +0.07, with z along the axis of Vzz. These counts move charge from anions to cations, so they compare only between sites with like neighbours, and to about 0.03 electron. A positive imbalance makes Vzz more positive, but uneven p orbitals, which aren't counted, often outweigh it.", "The gradient at Pt1, Pt2, Pt3 and Pt4 is what is left of large parts that cancel.", "At Hf and Zn, a coarser mesh of k-points may change the gradient by up to a quarter, or by 0.04 × 10²¹ V/m² where it is small.", "We haven't compared a gradient at Pt1, Pt2, Pt3 and Pt4 with measurement, so the known error doesn't cover it."]}, "run_times": {"this_property": ["r²SCAN single point with electric field gradients (12 atoms, 1,014 k-points): 64 s on 4 vCPUs (Intel Xeon).", "r²SCAN single point with electric field gradients on a coarser k-mesh as a check (12 atoms, 486 k-points): 47 s on 4 vCPUs (Intel Xeon).", "r²SCAN single point (12 atoms, 486 k-points): 43 s on 4 vCPUs (AMD EPYC).", "Together these used 10 vCPU-minutes."]}}